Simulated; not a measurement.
{"formula": "C5H6N4", "space_group": "P-1", "property": "band gap", "method": {"name": "HSE06, without phonons or spin–orbit coupling, but for the values that name the coupling", "program": "dft", "known_error": "In our tests on crystals of molecules or rare-gas atoms, HSE06's gap was 2 to 4.6 eV narrower than our G₀W₀'s and 3.8 narrower than one measured band gap, though 0.3 above one edge of absorption."}, "notes": ["Coordinates of k are in the reciprocal axes of the conventional cell."], "values": {"band_gap_eV": 4.01, "gap_type": "direct", "valence_top_at": "zone-boundary point k = (0.5, 0, 0)", "conduction_bottom_at": "zone-boundary point k = (0.5, 0, 0)", "least_direct_gap_eV": 4.01, "band_gap_with_spin_orbit_eV": 4.01}, "structure": {"cell": {"a": 5.395, "b": 6.936, "c": 7.563, "alpha": 86.26, "beta": 73.18, "gamma": 81.88}, "sites": [["C", "2i", -0.0024, 0.3385, 0.2456], ["C", "2i", 0.0129, 0.7292, 0.5598], ["C", "2i", 0.0189, 0.8333, 0.2139], ["C", "2i", 0.2036, 0.1256, 0.6397], ["C", "2i", 0.2398, 0.7406, 0.2565], ["H", "2i", 0.0186, 0.8681, 0.0726], ["H", "2i", 0.2318, 0.5046, 0.9], ["H", "2i", 0.3608, 0.2659, 0.1691], ["H", "2i", 0.3829, 0.0477, 0.6603], ["H", "2i", 0.3863, 0.5605, 0.6684], ["H", "2i", 0.423, 0.7084, 0.1498], ["N", "2i", 0.2076, 0.177, 0.4658], ["N", "2i", 0.2149, 0.3275, 0.1149], ["N", "2i", 0.233, 0.5876, 0.7821], ["N", "2i", 0.2384, 0.6868, 0.4297]], "relaxed_in": "r²SCAN+rVV10", "starting_structure": "a measured one from the Crystallography Open Database"}, "ground_state": {"method": "r²SCAN+rVV10", "program": "dft", "energy_above_hull_meV_per_atom": 177, "band_gap_eV": 3.06, "magnetic_order": "none"}, "notes_on_the_results": {"notes": ["Spin–orbit coupling doesn't change the gap in r²SCAN on this structure, and so is taken not to change HSE06's.", "The remaining notes are on the crystal's structure and ground state.", "Its volume ends 8% smaller than in the measured structure from which it began. The calculation leaves out thermal and zero-point expansion."]}, "run_times": {"this_property": ["HSE06 single point with band energies (30 atoms, 30 k-points, bands at 7 k-points): 17 s on 16 vCPUs (Intel Xeon).", "r²SCAN single point, 2 runs (30 atoms): 6 s (40 k-points) and 9 s (168 k-points) on 16 vCPUs (AMD EPYC).", "r²SCAN single point with band energies, 3 runs (30 atoms, 40 k-points): from 5 s (bands at 38 k-points) to 10 s (bands at 156 k-points) on 16 vCPUs (AMD EPYC), summing to 20 s.", "r²SCAN+SOC single point with band energies (30 atoms, 40 k-points, with a search for the band edges over many further k-points): 8 s on 16 vCPUs (AMD EPYC).", "Together these used 16 vCPU-minutes.", "Of these, the runs added for a study of the band edges with spin–orbit coupling (methods run: r²SCAN, r²SCAN+SOC) used 11 vCPU-minutes.", "A calculation may also rest on runs that weren't added for it."]}}